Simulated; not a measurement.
{"material": "amorphous SiO₂/largely crystalline HfO₂ with an oxide layer of 50% La and 50% Lu, at 10.9×10¹⁴ cations/cm²", "family": "thinner and thicker dipole layers between amorphous silica and largely crystalline hafnia", "design": {"dopant": "La", "codopant": "Lu", "share": 50, "cations": 12}, "added_cations_1e14_per_cm2": {"La": 5.44, "Lu": 5.44}, "method": "Learned potentials made this structure. NEP89 quenched the two films, and PET-MAD relaxed them, and then, with every mass set to 25 u, melted the middle of the stack at 5000 K, held it at 3200 K for 4.5 ps, cooled it to 1400 K in 9 ps and then to 100 K, and relaxed it. r²SCAN at 500 eV (PAW, Γ point, dipole correction) then relaxed it for up to 12 steps, towards 0.12 eV/Å. Atoms tagged 0 stayed where the potentials put them, and those tagged 2 moved as one body. The undoped stacks' and crystalline oxides' values were calculated beforehand in the DFT code, with the same PAW files. A threshold shift is the vacuum step of a blank, which is the same stack with a layer of HfO₂, less this stack's. The blank's layer has as many cations as this one. What HSE06 adds to the blank is taken from a blank with eight. No cell was tested for whether bonds still join the silica to the hafnia.", "check_against_measurements": "At this dose the method failed its check. With La, Al and Y, mean shifts from the blank were 0.37 V off, where predicting no shift gives 0.29, though the three came out in the measured order. From the stack with no layer, which wasn't the check's zero, they were 0.20 V off. The measured values were interpolated or scaled from other doses, and the other elements and quantities are unchecked at this one. Measured with La alone, in other stacks: −55 mV for each 10¹⁴/cm² (Suarez-Segovia et al., IEEE Electron Device Letters), and −0.35 V from a cap of unknown dose (Sato et al., VLSI Symposium 2008). No measured shift was compared for Lu.", "limits": "There is no silicon channel, gate metal or fixed charge, and the layer was put at the interface by hand. The potentials have no explicit long-range electrostatics. PET-MAD's energies favour large dipoles more than r²SCAN's do, so it probably exaggerates differences between layers. The slab's free faces can set its gap. The melt's height is fixed by an assumed volume for each oxide, which the added thickness mostly repeats.", "note": "This is one small glass. Its step scatters from glass to glass by 0.6 to 1.2 V, depending on the layer, so only the mean of many is a prediction. A state's shares are as the DFT code divides it among the atoms, and another division would give other shares.", "zero_of_the_shifts": "The blank only adds HfO₂ to HfO₂, which should shift nothing, yet its vacuum step lies 0.41 ± 0.05 V from that of the stack with no layer, for an unknown cause. So the zero of these shifts is unsure by about that much, and those from the blank were mostly more negative than the measured ones.", "threshold_shift_of_all_cells_V": {"mean": -0.626, "standard_error": 0.07, "cells": 127, "mean_from_the_stack_with_no_layer": -0.213}, "r2SCAN": {"vacuum_step_hafnia_less_silica_eV": -0.886, "slab_gap_eV": 3.804, "highest_filled_state_shares": {"O": 0.92, "Si": 0.01, "Hf": 0.0, "La": 0.03, "Lu": 0.03}, "lowest_empty_state_shares": {"O": 0.4, "Si": 0.0, "Hf": 0.59, "La": 0.0, "Lu": 0.0}, "threshold_shift_V": -0.467, "largest_force_left_eV_per_angstrom": 0.615, "dopants": {"La": {"effective_coordination_number": 5.0, "oxygen_bond_angstrom": 2.415, "share_of_its_oxygens_on_Si": 0.52, "share_of_its_oxygens_on_Hf": 0.36}, "Lu": {"effective_coordination_number": 5.59, "oxygen_bond_angstrom": 2.232, "share_of_its_oxygens_on_Si": 0.48, "share_of_its_oxygens_on_Hf": 0.48}}, "Si_O_Si_bridges": 35, "oxygens_on_one_Si": 26, "O_O_bonds": 0}, "structure_from_the_learned_potentials": {"cell_angstrom": [10.5, 10.5, 31.0], "elements": "O O O O Si Si O Si Si Si Si O O Si O O O O Si O O O Si O O O Si Si O Si Si Si Si O O O O Si O O O Si O Si O O O O Si O O O O O O Si Si O Si O O O O O Si O O O O Si O O Hf O O O O O O O O O O O O O O Hf O Hf O Hf O O Hf O O O O O Hf Hf O Hf O O O O O Hf O Hf Hf Hf O Hf O Hf O Hf O O O O O O Hf Hf Hf O Hf O O O Hf Hf Hf O O O O Hf Hf O La Lu O Lu La O La O O O Lu Lu O O O O O La Lu O Lu La La O O O O O O O", "tags": "111001101011111101001001001001000101011101111011100000110100111010100101112111121122211222112212121121212222222112221212121211122212112121121112111111111111111111111111111111", "positions_angstrom": [[1.798, 3.649, 11.136], [3.114, 8.996, 15.393], [8.528, 2.763, 12.845], [1.158, 9.436, 7.455], [10.282, 9.322, 8.261], [9.294, 3.877, 13.737], [8.992, 5.358, 13.117], [3.871, 9.848, 6.769], [1.099, 9.905, 10.974], [7.702, 5.45, 6.72], [3.622, 0.293, 9.638], [8.751, 3.947, 15.3], [1.22, 6.261, 10.912], [8.902, 3.422, 18.884], [2.618, 6.554, 13.196], [9.423, 1.332, 16.618], [6.388, 6.367, 6.521], [8.955, 9.106, 12.138], [8.786, 3.986, 9.113], [4.925, 8.612, 6.599], [10.185, 4.515, 9.696], [4.45, 1.598, 9.09], [5.206, 7.167, 7.282], [7.869, 7.852, 13.948], [5.641, 7.363, 8.847], [8.546, 9.056, 5.681], [3.178, 9.767, 20.307], [4.771, 2.083, 7.577], [7.656, 3.997, 5.986], [1.281, 4.781, 10.182], [1.164, 9.407, 5.843], [3.706, 4.853, 8.177], [9.131, 0.048, 6.084], [4.954, 4.653, 9.29], [3.899, 6.18, 7.242], [7.579, 3.708, 10.208], [9.299, 10.493, 7.714], [6.065, 4.366, 10.487], [3.888, 6.974, 10.884], [6.355, 0.509, 12.366], [9.624, 7.906, 7.8], [9.162, 8.844, 13.729], [9.584, 6.662, 16.103], [5.498, 9.72, 11.995], [1.976, 8.638, 11.468], [0.422, 7.996, 5.435], [2.113, 0.505, 10.205], [6.4, 5.95, 10.935], [5.426, 7.205, 10.452], [3.931, 3.467, 7.345], [6.352, 2.299, 7.445], [4.395, 0.877, 6.534], [0.125, 0.099, 5.377], [2.744, 9.601, 5.584], [7.062, 0.664, 20.57], [4.567, 8.531, 14.811], [9.46, 7.758, 6.165], [9.115, 10.028, 14.889], [7.792, 2.586, 6.791], [8.871, 6.288, 5.944], [5.477, 3.519, 11.706], [4.404, 10.164, 10.877], [0.04, 8.016, 13.826], [8.246, 1.367, 5.802], [2.433, 7.107, 11.712], [8.867, 2.793, 8.003], [0.525, 0.241, 12.172], [2.251, 5.004, 8.876], [7.91, 5.144, 8.326], [10.307, 0.22, 15.869], [3.472, 9.816, 8.357], [0.028, 9.343, 9.842], [2.019, 6.523, 19.938], [3.436, 6.14, 18.481], [1.532, 9.486, 25.62], [3.228, 6.069, 21.706], [0.579, 1.666, 21.728], [0.379, 5.661, 21.132], [6.254, 7.506, 19.891], [6.774, 5.988, 25.623], [5.55, 1.417, 17.114], [4.57, 3.571, 19.196], [1.846, 7.736, 23.803], [9.589, 9.491, 25.57], [9.586, 5.995, 25.577], [0.323, 9.518, 16.874], [4.411, 0.35, 19.97], [5.627, 0.738, 25.191], [4.376, 4.245, 23.61], [8.218, 5.992, 24.101], [9.439, 10.355, 19.621], [4.97, 7.405, 21.441], [4.376, 0.738, 23.605], [7.102, 4.24, 23.807], [6.62, 2.398, 13.085], [7.101, 0.74, 23.807], [9.867, 4.208, 17.853], [4.332, 5.998, 25.568], [8.272, 6.02, 22.037], [3.584, 2.346, 14.152], [5.63, 4.24, 25.194], [5.335, 0.553, 21.78], [7.1, 7.74, 23.809], [3.136, 4.225, 17.7], [1.849, 0.738, 23.803], [9.628, 0.74, 23.617], [9.588, 2.49, 25.572], [6.775, 9.49, 25.623], [1.847, 4.242, 23.797], [2.964, 9.488, 24.087], [4.333, 9.491, 25.56], [9.33, 0.948, 21.353], [9.809, 7.38, 21.547], [0.384, 0.738, 25.198], [9.628, 4.242, 23.618], [5.626, 7.739, 25.195], [2.152, 4.319, 19.864], [0.384, 4.239, 25.198], [2.805, 2.841, 21.937], [0.382, 7.737, 25.201], [3.296, 9.84, 21.927], [1.53, 5.985, 25.621], [8.102, 4.625, 19.707], [1.531, 2.492, 25.614], [5.635, 2.709, 21.422], [8.262, 2.584, 22.036], [4.082, 4.098, 21.074], [2.967, 5.99, 24.089], [8.216, 9.49, 24.099], [4.334, 2.49, 25.559], [0.899, 3.538, 21.28], [6.775, 2.489, 25.618], [8.732, 9.387, 21.916], [2.007, 10.135, 19.283], [8.218, 2.489, 24.097], [7.31, 4.325, 21.507], [2.966, 2.491, 24.085], [7.047, 9.413, 18.14], [0.792, 7.142, 18.374], [9.629, 7.737, 23.617], [1.982, 4.936, 16.122], [0.323, 9.128, 18.899], [7.48, 9.173, 20.05], [4.376, 7.738, 23.607], [8.804, 7.055, 11.554], [7.859, 6.05, 14.988], [9.037, 7.77, 19.683], [7.211, 0.14, 16.332], [1.266, 7.257, 15.557], [6.301, 4.263, 14.251], [5.443, 7.385, 17.622], [6.77, 1.69, 14.912], [3.622, 8.184, 20.036], [5.639, 9.306, 15.784], [6.654, 3.366, 16.231], [0.389, 3.148, 16.171], [7.123, 5.91, 17.059], [5.649, 5.443, 21.45], [9.866, 2.709, 19.962], [0.364, 3.534, 13.965], [5.979, 9.176, 21.766], [1.712, 2.03, 12.759], [5.846, 1.877, 19.091], [4.743, 9.056, 13.269], [9.093, 6.224, 18.034], [3.983, 4.771, 14.252], [3.443, 0.954, 15.974], [6.213, 8.427, 11.21], [2.19, 2.491, 17.27], [4.652, 4.13, 16.461], [1.031, 1.002, 15.151], [7.665, 2.64, 18.202], [4.837, 6.953, 15.138], [0.973, 8.203, 20.77]]}, "structure_after_r2SCAN": {"cell_angstrom": [10.5, 10.5, 31.0], "elements": "O O O O Si Si O Si Si Si Si O O Si O O O O Si O O O Si O O O Si Si O Si Si Si Si O O O O Si O O O Si O Si O O O O Si O O O O O O Si Si O Si O O O O O Si O O O O Si O O Hf O O O O O O O O O O O O O O Hf O Hf O Hf O O Hf O O O O O Hf Hf O Hf O O O O O Hf O Hf Hf Hf O Hf O Hf O Hf O O O O O O Hf Hf Hf O Hf O O O Hf Hf Hf O O O O Hf Hf O La Lu O Lu La O La O O O Lu Lu O O O O O La Lu O Lu La La O O O O O O O", "tags": "111001101011111101001001001001000101011101111011100000110100111010100101112111121122211222112212121121212222222112221212121211122212112121121112111111111111111111111111111111", "positions_angstrom": [[1.795, 3.629, 11.086], [3.056, 8.72, 15.202], [8.702, 2.93, 12.718], [1.158, 9.436, 7.455], [10.282, 9.322, 8.261], [9.356, 4.081, 13.664], [8.985, 5.56, 13.047], [3.871, 9.848, 6.769], [1.122, 9.926, 10.924], [7.702, 5.45, 6.72], [3.597, 0.316, 9.622], [8.816, 4.094, 15.208], [1.239, 6.257, 10.884], [9.103, 3.473, 18.697], [2.637, 6.566, 13.128], [9.764, 1.555, 16.561], [6.388, 6.367, 6.521], [8.556, 9.129, 12.21], [8.786, 3.986, 9.113], [4.925, 8.612, 6.599], [10.184, 4.546, 9.684], [4.45, 1.598, 9.09], [5.206, 7.167, 7.282], [7.73, 8.46, 14.613], [5.641, 7.363, 8.847], [8.546, 9.056, 5.681], [3.366, 9.812, 20.109], [4.771, 2.083, 7.577], [7.656, 3.997, 5.986], [1.281, 4.765, 10.153], [1.164, 9.407, 5.843], [3.706, 4.853, 8.177], [9.131, 0.048, 6.084], [4.964, 4.673, 9.262], [3.899, 6.18, 7.242], [7.564, 3.697, 10.189], [9.299, 10.493, 7.714], [6.072, 4.422, 10.466], [3.905, 6.948, 10.827], [6.414, 0.627, 12.138], [9.624, 7.906, 7.8], [9.007, 9.028, 13.761], [9.586, 6.766, 15.957], [5.516, 9.83, 11.921], [1.968, 8.624, 11.393], [0.422, 7.996, 5.435], [2.049, 0.53, 10.102], [6.427, 5.981, 10.92], [5.466, 7.227, 10.445], [3.931, 3.467, 7.345], [6.352, 2.299, 7.445], [4.395, 0.877, 6.534], [0.125, 0.099, 5.377], [2.744, 9.601, 5.584], [7.259, 0.722, 20.384], [4.589, 8.513, 14.709], [9.46, 7.758, 6.165], [9.34, 10.326, 14.713], [7.792, 2.586, 6.791], [8.871, 6.288, 5.944], [5.461, 3.571, 11.67], [4.289, 10.251, 10.932], [-0.227, 8.008, 13.57], [8.246, 1.367, 5.802], [2.491, 7.114, 11.646], [8.867, 2.793, 8.003], [0.487, 0.19, 12.127], [2.251, 5.004, 8.876], [7.91, 5.144, 8.326], [10.502, 0.386, 15.766], [3.472, 9.816, 8.357], [0.007, 9.29, 9.854], [2.172, 6.555, 19.756], [3.643, 6.161, 18.353], [1.735, 9.532, 25.422], [3.414, 6.128, 21.516], [0.769, 1.717, 21.561], [0.567, 5.695, 20.965], [6.451, 7.559, 19.706], [6.978, 6.034, 25.424], [5.726, 1.448, 16.887], [4.768, 3.566, 19.008], [2.05, 7.782, 23.605], [9.793, 9.537, 25.372], [9.789, 6.042, 25.379], [0.463, 9.607, 16.691], [4.602, 0.385, 19.775], [5.83, 0.785, 24.993], [4.58, 4.292, 23.412], [8.422, 6.038, 23.902], [9.636, 10.389, 19.436], [5.155, 7.46, 21.247], [4.58, 0.785, 23.407], [7.306, 4.287, 23.609], [6.799, 2.471, 12.901], [7.305, 0.786, 23.608], [10.06, 4.309, 17.7], [4.536, 6.044, 25.37], [8.46, 6.064, 21.848], [3.6, 2.395, 14.022], [5.834, 4.286, 24.996], [5.535, 0.616, 21.583], [7.304, 7.786, 23.611], [3.344, 4.252, 17.542], [2.053, 0.785, 23.604], [9.832, 0.786, 23.418], [9.792, 2.536, 25.373], [6.979, 9.536, 25.424], [2.05, 4.288, 23.599], [3.168, 9.534, 23.888], [4.537, 9.537, 25.362], [9.527, 0.999, 21.146], [9.982, 7.432, 21.354], [0.587, 0.784, 24.999], [9.831, 4.288, 23.419], [5.83, 7.785, 24.997], [2.347, 4.36, 19.665], [0.588, 4.285, 25.0], [3.001, 2.898, 21.748], [0.585, 7.783, 25.003], [3.464, 9.877, 21.73], [1.734, 6.031, 25.423], [8.322, 4.67, 19.548], [1.735, 2.538, 25.416], [5.829, 2.76, 21.251], [8.466, 2.64, 21.84], [4.279, 4.143, 20.869], [3.17, 6.036, 23.891], [8.42, 9.536, 23.901], [4.537, 2.537, 25.361], [1.09, 3.575, 21.073], [6.979, 2.536, 25.42], [8.921, 9.425, 21.729], [2.187, 10.164, 19.086], [8.422, 2.536, 23.899], [7.488, 4.365, 21.315], [3.169, 2.537, 23.886], [7.215, 9.519, 17.949], [0.964, 7.181, 18.174], [9.832, 7.783, 23.418], [2.168, 5.017, 16.0], [0.502, 9.162, 18.694], [7.666, 9.237, 19.84], [4.579, 7.784, 23.409], [9.399, 7.221, 11.477], [7.747, 6.281, 14.881], [9.219, 7.833, 19.494], [7.24, -0.08, 15.964], [1.238, 7.19, 15.347], [6.432, 4.259, 14.079], [5.511, 7.416, 17.532], [6.943, 1.662, 14.683], [3.824, 8.239, 19.825], [5.345, 9.437, 15.855], [6.848, 3.34, 16.049], [0.575, 3.286, 16.048], [7.192, 5.963, 16.944], [5.833, 5.496, 21.236], [10.071, 2.737, 19.756], [0.446, 3.765, 13.86], [6.161, 9.233, 21.576], [1.657, 2.043, 12.736], [6.051, 1.865, 18.859], [4.815, 9.255, 13.269], [9.158, 6.274, 17.882], [4.14, 4.752, 14.1], [3.586, 0.971, 15.837], [6.121, 8.518, 11.143], [2.381, 2.545, 17.124], [4.832, 4.154, 16.281], [1.248, 1.091, 14.997], [7.84, 2.726, 18.035], [5.212, 6.999, 14.873], [1.153, 8.229, 20.578]]}, "run_times": ["melt and quench of 2 cells with the learned potential PET-MAD, 64 runs (174 atoms): 2,757 to 5,370 s each on 4 vCPUs (AMD EPYC, Intel Xeon).", "r²SCAN relaxation, 128 runs (174 atoms): 119 to 1,285 s each on 16 vCPUs (AMD EPYC, Intel Xeon).", "HSE06 single point, 3 runs (174 atoms): 583 to 1,109 s each on 16 vCPUs (AMD EPYC, Intel Xeon)."]}